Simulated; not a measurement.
{"formula": "Y2CoRhZn", "space_group": "Imm2", "property": "electric field gradients and quadrupole couplings", "method": {"name": "r²SCAN", "program": "dft", "known_error": "In our tests on 74 crystals, none a known magnet or with a U, 83 quadrupole couplings lay typically 10% from the measured ones, but small ones can be far off, and in four salts with nearly degenerate d orbitals Fe's Mössbauer splittings were mostly 1.6 to 3 times too large."}, "notes": ["The gradients are for atoms at rest. Vzz is the tensor's principal value of largest size. A coupling is the size of eQVzz/h, for the isotope's tabulated quadrupole moment Q (Stone, IAEA, INDC(NDS)-0833, 2021).", "The gradients are those of the magnetic state, whose order, uneven filling of the orbitals or slight distortion can give a site a gradient or an asymmetry that the structure's symmetry forbids. Where it makes a site's atoms differ, the largest is given. An NQR line leaves out the hyperfine field of that order, which would split it.", "The remaining notes are on the crystal's structure and ground state.", "r²SCAN puts the magnetic metals Cr, Fe and Co too low in energy beside many of their compounds, so one that has been made can seem unstable, most of all where that element is among its competing phases.", "r²SCAN can give a metal moments that are too large, or that the real one lacks, and can choose the wrong order."], "caution": "Some of these results are doubtful; see the notes after them.", "structure": {"cell": {"a": 4.2, "b": 8.245, "c": 5.555}, "sites": [["Y", "4d", 0, 0.2916, 0], ["Co", "2a", 0, 0, 0.2704], ["Rh", "2a", 0, 0, 0.7093], ["Zn", "2b", 0, 0.5, 0.5074]], "relaxed_in": "r²SCAN", "starting_structure": "a calculated one from the Open Quantum Materials Database"}, "values": {"sites": {"Y": {"Vzz_1e21_V_per_m2": -5.58, "asymmetry": 0.77}, "Co": {"Vzz_1e21_V_per_m2": 3.26, "asymmetry": 0.2, "Vzz_axis": "along a", "isotope": "59Co", "quadrupole_coupling_size_MHz": 33.1, "highest_NQR_line_MHz": 7.06}, "Rh": {"Vzz_1e21_V_per_m2": -8.36, "asymmetry": 0.86}, "Zn": {"Vzz_1e21_V_per_m2": 7.4, "asymmetry": 0.6, "isotope": "67Zn", "quadrupole_coupling_size_MHz": 21.8, "highest_NQR_line_MHz": 6.17}}}, "ground_state": {"method": "r²SCAN", "program": "dft", "energy_above_hull_meV_per_atom": 54, "magnetic_order": "antiferromagnetic"}, "notes_on_the_results": {"notes": ["By Löwdin's projections, Co's d orbitals hold 7.92 electrons, and dxy + dx²−y² − (dxz + dyz)/2 − dz² is +0.11, with z along the axis of Vzz. These counts move charge from anions to cations, so they compare only between sites with like neighbours, and to about 0.03 electron. A positive imbalance makes Vzz more positive, but uneven p orbitals, which aren't counted, often outweigh it.", "At Y, Rh and Zn, a coarser mesh of k-points may change the gradient by up to a quarter, or by 0.04 × 10²¹ V/m² where it is small.", "Where the asymmetry is near 1, Vzz's sign and axis say little."]}, "run_times": {"this_property": ["r²SCAN single point with electric field gradients, 2 runs (10 atoms, spin-polarised): 1.8 min (1,024 k-points) and 4.0 min (2,000 k-points) on 16 vCPUs (AMD EPYC).", "r²SCAN single point (10 atoms, 432 k-points, spin-polarised): 73 s on 16 vCPUs (AMD EPYC).", "Together these used 1.9 vCPU-hours."]}}